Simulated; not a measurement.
{"formula": "Ti4In2CN", "space_group": "P-3m1", "property": "orbital make-up of the electronic states", "method": {"name": "r²SCAN, with Löwdin's projections of the states", "program": "our DFT code", "known_error": "In our tests on 61 crystals, our DFT code and VASP agreed within 0.05 eV on a centre and 1 point on a share nine times in ten, but another choice of orbitals often changes a share by 10 to 60% of itself, and typically moves a centre by 0.1 eV, or by 0.3 for an early metal's d and 0.7 for a metal's p."}, "notes": ["Our DFT code projects the states on free atoms' orbitals, made orthogonal by Löwdin's method, and our own script averages over energy, so counts and shares are approximate.", "A shell's centre is the mean energy of the middle 80% of its filled states, over all its element's atoms, and its marks are the means around their 10% and 90% points. Its count includes its share of the bonds, so a formally empty shell has one too.", "What a shell has below the lowest energy that is counted, as in the 2s bands of N, O and F, is left out, so its count can be short.", "Energies are from the Fermi level, and states are counted down to −12 eV, or −17 for In 5s. A shell may have gaps between its marks, so its centre is a mean and needn't be a level. Weight in a distant band can pull a mark far out, and the centre too.", "Densities of states are of both spins, and are converged to about 5%, except beside narrow peaks and in dips. Those at the Fermi level are averaged over about 0.1 eV, so beside a steep edge they take in its tail.", "The rest of the states lies in shells that aren't named, such as most elements' outer s, or in no orbital, as between the atoms. Most metals' empty p shells aren't projected on, so their neighbours' counts and shares take in part of that weight.", "These states are calculated without spin–orbit coupling, which would split In 5p."], "values": {"filled_shells": {"Ti 3d": {"electrons_per_atom": 2.8, "centre_eV": -2.44, "lower_mark_eV": -6.1, "upper_mark_eV": -0.5}, "In 5s": {"electrons_per_atom": 1.2, "centre_eV": -5.77, "lower_mark_eV": -9.0, "upper_mark_eV": -2.2}, "In 5p": {"electrons_per_atom": 2.3, "centre_eV": -3.09, "lower_mark_eV": -7.3, "upper_mark_eV": -1.1}, "C 2p": {"electrons_per_atom": 3.4, "centre_eV": -3.63, "lower_mark_eV": -4.9, "upper_mark_eV": -2.6}, "N 2p": {"electrons_per_atom": 4.1, "centre_eV": -5.68, "lower_mark_eV": -6.8, "upper_mark_eV": -4.9}}, "states_at_the_fermi_level_per_eV_per_atom": 0.42, "mean_states_per_eV_per_atom_in_ranges_from_the_fermi_level": {"−1.5 to 0 eV": 0.49, "−0.3 to 0 eV": 0.31, "0 to 0.3 eV": 0.52, "0 to 1.5 eV": 0.69}, "shares_at_the_fermi_level_percent": {"Ti 3d": 87, "In 5p": 7, "In 5s": 1, "C 2p": 1, "N 2p": 1, "the rest": 3}, "states_at_the_fermi_level_per_eV_per_atom_of_its_element": {"Ti 3d": 0.74, "In 5s": 0.016, "In 5p": 0.12, "C 2p": 0.023, "N 2p": 0.019}}, "structure": {"cell": {"a": 3.113, "c": 13.99}, "sites": [["Ti", "2d", "1/3", "2/3", 0.0797], ["Ti", "2d", "1/3", "2/3", 0.4228], ["In", "2d", "1/3", "2/3", 0.7479], ["C", "1a", 0, 0, 0], ["N", "1b", 0, 0, 0.5]], "relaxed_in": "r²SCAN", "starting_structure": "a calculated one, made by putting other elements into a structure from the Materials Project or the Crystallography Open Database and relaxing it with the learned potential PET-OMat"}, "ground_state": {"method": "r²SCAN", "program": "our DFT code", "energy_above_hull_meV_per_atom": 0, "magnetic_order": "none"}, "notes_on_the_results": {"notes": ["Within 1.5 eV of the Fermi level the density of states, per eV and atom and averaged over about 0.1 eV, is highest (1.03) at −1.40 eV. It stays above half of that from −2.12 to −1.12 eV, which reaches beyond those 1.5 eV. Within 1.5 eV of the Fermi level it is lowest (0.29) at −0.30 eV."]}, "run_times": {"this_property": ["Our DFT code, r²SCAN single point with density of states (8 atoms, 507 k-points, 2,880-point k-mesh for the density of states): 12 s on 16 vCPUs (AMD EPYC)."]}}